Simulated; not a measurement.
{"film": "amorphous In–Zn oxide (In:Zn = 5:1)", "defect": "an added H₂ molecule", "series": "H₂ molecules in amorphous In–Zn oxide (In:Zn = 5:1), from site to site", "method": "Plane-wave PAW DFT in our DFT code, at the one k-point (¼, ¼, ¼) and at the film's own fixed lattice. r²SCAN found the structures, with the middle of a smooth cutoff at 330 eV in the searches and then at 540 eV. HSE06, DD-PBE0 and HISS are single points at those structures, at 510 eV. DD-PBE0 has 1/ε∞ = 0.244 of exact exchange, by the film's calculated ε∞, and HISS is a double range-separated hybrid. An even number of electrons was relaxed without spin, and then tested for a lower magnetic state in r²SCAN, but in the hybrids only at saddles with a narrow gap. \"HSE06, relaxed\" is no single point, but has each structure converged again in HSE06. At each charge DFT relaxed starting structures about the site, and for a full shell that stayed there a learned potential proposed more. The lowest form at the site was taken, which needn't be the lowest in the cell. Where hops were searched, it then settled, step by step, into any lower minimum that it reaches with its electrons kept, either over less than 0.2 eV or, if that minimum is no hop away, by a way no higher than its lowest hop. Values are for the settled form unless they say otherwise. Only intact H₂ was searched, and a split pair may lie lower. Its turning is treated as a harmonic vibration, which is crude in a wide void. A formation energy has the Fermi level at the conduction edge, counts O from ½O₂ and H from ½H₂ at rest, and has Kumagai and Oba's correction for a charge's images. A level (q/q′) is the Fermi level at which those charges tie. Levels are counted from the same method's conduction edge in the perfect cell, with its atoms at rest, so a negative one is in the gap and a positive one in the band. That edge is at Γ, from a 2×2×2 mesh. Electrons that spread over more than a quarter of the atoms are the band's, and give no value. Atoms' shares and charges, lengths and harmonic wavenumbers are r²SCAN's. A free energy adds the ideal gas and three modes for each atom that comes or goes, and no other change in the film's vibrations or edges. To see whether the glass itself had relaxed, each full shell's form was undone, with any missing O put back in the best of up to 25 holes. A form one hop away wasn't, and may include such a gain. It's the end of one of the lowest few hops, and others may end lower. In, Ga and Zn count as bonded to O within 2.65, 2.35 and 2.5 Å, and to H within 2.45, 2.2 and 2.25. A bond to O is broken or made if it passes that by 0.15 Å on both sides. Coordinates are in Å from the O, the vacant site, the H or the middle of two H.", "film's_making": "The film is modelled by 7 cubic, periodic and stoichiometric cells of 174 atoms, with no surface and no hydrogen of their own. A learned potential cooled each from a melt, at 30 K/ps from 1,900 to 700 K, at no pressure. Most compositions were cooled more slowly, but those like this one then tend to crystallise. 1 more of this film's cells was dropped for beginning to crystallise. r²SCAN relaxed the cells to zero pressure, though a cube keeps a shear stress of about 1 GPa, and aged them: it put a vacancy (neutral, and +2) or a proton at each O, or a hydride beside each metal atom, relaxed, undid that and relaxed again, and kept any form that was over 0.04 eV lower with no O–O or metal–metal bond. A wider search can still find lower ones. A sputtered or ALD film isn't made so, and its structure may differ.", "known_errors": "At 34 sites r²SCAN's search was repeated with twice the effort and another seed. Of their 60 forms, 49 kept their energy within 0.05 eV. Seven came out lower, by up to 0.4 eV (about 30% of r²SCAN's gap), and four higher, by up to 0.75. Forms in five compositions were relaxed again in cells eight times as large, in r²SCAN at the lower cutoff and with no new search. Some bare vacancies then gave their electrons to the band, and fell by 0.4 to 1.5 eV (30% of r²SCAN's gap or more), so the small cell can hold forms that a film wouldn't. They were all three neutral ones whose filled level lay within 0.3 eV of the conduction edge, three of 13 from there to 0.7, and seven of nine at +1 within 0.6, but none of 13 deeper forms. With electrons kept at the defect, 39 levels moved by 0.05 eV (root mean square; 4% of that gap), and 81 formation energies by 0.06, but 20 others, in which more than five atoms move over 0.5 Å, by 0.18 (15%). At the same structures, 16 r²SCAN levels differed in VASP by 0.04 eV, and 40 formation energies by 0.07 (root mean squares; 3 and 5% of the gap). From each method's conduction edge, 29 levels lay on average 0.57 eV higher in r²SCAN than in the RPA with G₀W₀'s edge, and 0.40 higher in HSE06 (19 and 14% of G₀W₀'s gap). DD-PBE0's and HISS's differed from the RPA's by 2 and 5% of it (root mean squares), though their gaps are 17% wider.", "lab_check": "We found no measured energy of H₂ in such a film, so that is unchecked. In crystalline ZnO, r²SCAN's harmonic H–H stretch was 1.4% under the one that measured lines imply.", "cell": {"atoms": "In60 Zn12 O102", "side_Å": 13.25, "film's_density_g/cm³": 6.63}, "site": "cell 4, site 98, an O that was chosen beside its cell's widest void", "cell's_gap_eV": {"r²SCAN": 0.75, "HSE06": 1.75, "DD-PBE0": 2.38, "HISS": 2.64, "HSE06, relaxed": 1.83}, "charges": [{"charge": "0", "starting_structures": "33, of which 4 went to another place or bonding", "hydrogen_is": "H₂", "hydrogen": [{"nearest_O_Å": 2.626, "other_H_Å": 0.749, "Bader_charge_e": 0.06}, {"nearest_O_Å": 2.478, "other_H_Å": 0.749, "Bader_charge_e": -0.07}], "from_the_chosen_site_Å": 2.81, "film's_change": {"furthest_move": "O by 0.03 Å"}, "atoms_within_3.5_Å_xyz": "H 0.12 0.08 -0.34; H -0.12 -0.08 0.34; Zn 1.28 1.65 1.63; O 0.33 0.28 2.75; O -1.41 1.23 -2.13; In -2.72 0.75 -0.48; O -2.25 -1.31 -1.24; O 0.58 -2.44 -1.50; O 0.84 2.82 0.02; In -1.07 -2.74 -0.25; O 2.31 0.59 -1.84; O 0.33 -2.71 1.30; In 1.63 -1.31 2.23; O -2.11 2.00 1.04; O 2.86 0.16 1.25; Zn -1.40 -0.57 -2.91", "H's_wavenumbers_cm⁻¹": [4284, 520, 416, 391, 267, 227], "formation_energy_eV": {"r²SCAN": 0.04, "HSE06": 0.15, "DD-PBE0": 0.14, "HISS": 0.09, "HSE06, relaxed": 0.16}, "a_lower_form_one_hop_away": {"hop": "from H₂ to one H on metal and a hydroxyl", "barrier_in_r²SCAN_eV": 0.6, "formation_energy_eV": {"r²SCAN": -0.32, "HSE06": -0.28, "DD-PBE0": -0.29, "HISS": -0.36, "HSE06, relaxed": -0.37}}, "to_add_for_a_free_energy_eV": {"for its H, against 0.05 bar of H₂": {"100 °C": 0.57, "250 °C": 0.76, "400 °C": 0.96}}}], "note_on_the_runs": "A run of rough relaxations has up to four, with the time of all and the steps of the longest.", "run_times": ["rough r²SCAN relaxations of a search, in our DFT code, 10 runs (174 to 176 atoms): 65 to 536 s each on 8 vCPUs (AMD EPYC).", "relaxations with a learned potential, and not DFT (176 atoms): 8 s on one shared H100.", "r²SCAN relaxation and single point, in our DFT code (176 atoms): 212 s on 8 vCPUs (AMD EPYC).", "single points in HSE06, DD-PBE0, HISS, with the search for lower states, in our DFT code, 2 runs (174 to 176 atoms): 46 to 54 s each on one H200.", "HSE06 relaxation and single point, in our DFT code, 2 runs (174 to 176 atoms): 21 to 27 s each on one H200.", "r²SCAN force constants by finite differences, in our DFT code (176 atoms): 380 s on 8 vCPUs (AMD EPYC).", "the molecule H₂ in each method, in our DFT code (2 atoms): 63 s on one H200.", "rough r²SCAN relaxations of a search, in our DFT code (174 atoms): 12 s on one H200.", "r²SCAN relaxation and single point, in our DFT code (174 atoms): 16 s on one H200.", "single points in r²SCAN, HSE06, DD-PBE0, HISS, with the search for lower states, in our DFT code (174 atoms): 130 s on one H200.", "single points in HSE06, with the search for lower states, in our DFT code (174 atoms): 44 s on one H200."]}